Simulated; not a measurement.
{"formula": "AgGa0.9In0.1O2", "space_group": "R-3m", "property": "random alloy", "of": {"alloy": "AgGa1-xInxO2", "x": 0.1}, "method": {"name": "r²SCAN on a special quasirandom cell of 120 atoms, at 0 K and without the entropy of mixing; the gap is HSE06's without spin–orbit coupling, self-consistent on one k-point, plus what a dense mesh adds in the end members, and with degenerate band edges averaged", "program": "The DFT code, and icet 4.0 for the arrangement", "known_error": "In our tests on 80 compounds of Cu or Ag, HSE06 missed the measured gap by 0.35 eV on average, and was usually too narrow."}, "notes": ["In our tests two codes' mixing energies differed by up to 1.3 meV per atom, which here would be 0.06 eV in the interaction parameter.", "The cell holds only 3 In atoms, so it is a rough stand-in for a random alloy, above all for the bowing.", "The distances are means over each shared site's 6 nearest atoms.", "Our list of phases has no other structure of this formula, so none was compared.", "Coordinates of k are in the reciprocal axes of the conventional cell."], "values": {"band_gap_eV": 1.96, "band_gap_with_spin_orbit_eV": 1.95, "gap_type": "indirect", "valence_top_at": "zone-boundary point k = (0, 0.5, 1)", "conduction_bottom_at": "Γ", "bowing_at_this_x_eV": 0.25, "end_members_gaps_in_this_structure_eV": {"AgGaO2": 2.02, "AgInO2": 1.62}, "mixing_energy_meV_per_atom": 8.4, "interaction_parameter_eV_per_shared_site": 0.372, "formation_energy_eV_per_atom": -1.396, "density_g_per_cm3": 7.27, "volume_Å3_per_atom": 12.22, "volume_above_vegards_law_percent": -0.1, "mean_nearest_neighbour_distances_Å": {"Ga–O": 2.0, "In–O": 2.14}}, "structure": {"cell": {"a": 3.013, "c": 18.657}, "sites": [["Ag", "3a", 0, 0, 0], [{"Ga": 0.9, "In": 0.1}, "3b", 0, 0, 0.5], ["O", "6c", 0, 0, 0.1125]], "relaxed_in": "r²SCAN", "starting_structure": "one between the relaxed AgGaO2 and AgInO2, both begun in the structure of AgGaO2, which is a calculated one from the Open Quantum Materials Database"}, "ground_state": {"method": "r²SCAN", "program": "dft", "energy_above_hull_meV_per_atom": 8}, "notes_on_the_results": {"notes": ["The structure is the supercell's average, in AgGaO2's symmetry, and the atoms lie up to 0.19 Å from its sites. A learned potential took the relaxation's first steps, and DFT finished it.", "The formation energy is relative to fcc Ag, α-Ga, tetragonal In and O₂ molecules."]}, "run_times": {"this_property": ["r²SCAN single point, 12 runs: from 2 s (4 atoms, 256 k-points, light settings) to 6 s (4 atoms, 240 k-points) on 4 vCPUs, summing to 53 s.", "r²SCAN relaxation, 2 runs (4 atoms): 5 s (256 k-points, 6 steps) and 7 s (432 k-points, 5 steps) on 4 vCPUs.", "r²SCAN relaxation (120 atoms, 2×2×2 k-mesh, 4 steps): 71 s on 16 vCPUs (AMD EPYC).", "r²SCAN single point with band energies, 6 runs (4 atoms): from 4 s (30 k-points, bands at 4 k-points) to 9 s (400 k-points, bands at 214 k-points) on 4 vCPUs (AMD EPYC), summing to 35 s.", "r²SCAN single point with band energies (120 atoms, 1 k-point, bands at 16 k-points): 94 s on 16 vCPUs (AMD EPYC).", "The learned potential PET-MAD, first guess at the structure, which DFT may not use (4 atoms): 13 s on 4 vCPUs (AMD EPYC).", "The learned potential PET-MAD, relaxations of the shaken end members, with the choice of their supercell (120 atoms): 59 s on 4 vCPUs (AMD EPYC).", "HSE06 single point with band energies, 4 runs (4 atoms, bands at 4 k-points): from 7 s (30 k-points) to 14 s (432 k-points) on 16 vCPUs (AMD EPYC), summing to 39 s.", "icet and the learned potential PET-MAD, search for a special quasirandom structure, and its relaxation to start DFT from (120 atoms): 44 s on 4 vCPUs (AMD EPYC).", "r²SCAN+SOC single point with band energies, 2 runs (4 atoms, 30 k-points, bands at 4 k-points): 6 s each on 4 vCPUs (AMD EPYC).", "HSE06 single point with unfolded bands (120 atoms, 1 k-point, bands at 4 k-points): 79 min on 16 vCPUs (AMD EPYC).", "Together these used 22 vCPU-hours.", "Its runs, timed or not, include those on its pure end members."]}}